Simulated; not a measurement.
{"formula": "Sn6SiO8", "space_group": "F-43m", "property": "refractive index and optical absorption", "method": {"name": "r²SCAN by independent particles, moved to HSE06's gap, without excitons, local fields, phonons or spin–orbit coupling", "program": "dft", "known_error": "In our tests on 54 crystals with direct gaps over 1.2 eV, it missed the refractive index measured below the gap by 3% on average, while Abbe numbers were about a quarter too high, and absorption near the edge was often only half the measured."}, "notes": ["The onsets share the error of HSE06's gap. In our tests on 31 oxides and halides of Zn, Cd, Ga, In, Ge, Sn or Sb, HSE06's gap was nearly always narrower than the measured one, by 0.55 eV on average.", "The remaining notes are on the crystal's structure and ground state.", "The gap in r²SCAN is typically 20 to 30% too narrow, by our tests."], "caution": "Some of these results are doubtful; see the notes after them.", "structure": {"cell": {"a": 10.359}, "sites": [["Sn", "24f", 0.241, 0, 0], ["Si", "4c", 0.25, 0.25, 0.25], ["O", "16e", 0.158, 0.158, 0.158], ["O", "16e", 0.8965, 0.8965, 0.8965]], "relaxed_in": "r²SCAN", "starting_structure": "a calculated one from the Open Quantum Materials Database"}, "values": {"refractive_index_at_long_wavelengths": 2.23, "electronic_permittivity": 4.96, "refractive_index_at_589_nm": 2.38, "abbe_number": null, "onset_of_direct_absorption_at_1_per_μm_eV": 2.76, "onset_above_band_gap_eV": 0.56, "onset_of_direct_absorption_at_10_per_μm_eV": 3.66, "direct_absorption_at_589_nm_per_μm": 0, "efficiency_of_an_ideal_solar_cell_0.5_μm_thick_by_direct_absorption_percent": 6.6}, "ground_state": {"method": "r²SCAN", "program": "dft", "energy_above_hull_meV_per_atom": 54, "magnetic_order": "none"}, "notes_on_the_results": {"notes": ["Every transition is moved up by 0.50 eV, which makes the least direct gap 2.57 eV, as in HSE06. The band gap in HSE06 is 2.20 eV, and without phonons nothing is absorbed between the two.", "The transition across r²SCAN's least direct gap, at L, is weak: its Kane energy 2|p|²/m is 0.01 eV, as a mean over polarisations. That is summed over the 2 transitions within about 0.03 eV of the lowest. The first transition at that point whose mean Kane energy is 1 eV or more lies 1.08 eV higher.", "Up to 10 eV, the mean ε₂, smoothed, has peaks of 8.3 at 5.1 eV and 6.8 at 5.9 eV.", "The index rises by 0.1563 from 656 to 486 nm, for an Abbe number of 8.8, which doesn't count, since the crystal absorbs at or near those wavelengths.", "Sunlight (AM1.5G) offers 10.5 mA/cm² above the band gap of 2.20 eV, of which a film 500 nm thick on a mirror, with no reflection at its front, absorbs 3.8. With only the radiative loss of a perfect absorber with that gap, a film's efficiency would be 6.6%. That counts only direct absorption. With so indirect a gap a real film also absorbs with a phonon's help, as silicon does, and could be far more efficient.", "The remaining notes are on the crystal's structure and ground state.", "Another structure of this formula, a measured one (COD 9010609) in space group P6_3mc, lies 9 meV per atom below the crystal."]}, "run_times": {"this_property": ["HSE06 single point (15 atoms, 4×4×4 k-mesh): 38 s on 16 vCPUs (AMD EPYC).", "r²SCAN single point with independent-particle optics, 2 runs (15 atoms, 4×4×4 k-mesh): 12 s (1 k-point for the optics, 24 empty bands) and 50 s (55 empty bands) on 4 vCPUs.", "Together these used 14 vCPU-minutes."]}}